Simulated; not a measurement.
{"formula": "La2Sb", "space_group": "I4/mmm", "property": "phonon-limited electrical resistivity", "method": {"name": "An attempt at harmonic phonons and their coupling to the electrons by linear response in r²SCAN, without spin–orbit coupling", "program": "dft", "known_error": "In our tests, several metals that have been made had an imaginary phonon in PBEsol, and of the 48 that didn't, three had one in r²SCAN."}, "notes": ["The run wasn't on the structure given, but on the one to which it relaxes again in r²SCAN without dispersion forces or moments."], "caution": "The crystal's structure or ground state is in some doubt; see the notes after the results.", "structure": {"cell": {"a": 4.602, "c": 18.406}, "sites": [["La", "4c", 0, 0.5, 0], ["La", "4e", 0, 0, 0.1813], ["Sb", "4e", 0, 0, 0.3637]], "relaxed_in": "r²SCAN+rVV10", "starting_structure": "a measured one from the Crystallography Open Database"}, "values": {"resistivity_300K_microohm_cm": null}, "ground_state": {"method": "r²SCAN+rVV10", "program": "dft", "energy_above_hull_meV_per_atom": 0, "magnetic_order": "ferromagnetic", "kind_of_order_is_decided_in_this_method": false}, "notes_on_the_results": {"notes": ["No value is given. The ground state has moments, which a run in PBEsol didn't keep, and this calculation is of the crystal without them.", "Its phonons are real at the calculated wavevectors but come out imaginary between them, as they do in a crystal that is nearly unstable, or on a mesh that is too coarse. One such is 2.7i meV, at q = (0.5, 0.5, 0) in the reciprocal axes of the cell that is given, which may be a real instability or the interpolation's fault. There were 2 runs, in which the phonons' mesh, the k-points and the Fermi surface's mesh stood for supercells of the following widths. At 13, 27 and 81 Å, some phonons came out imaginary between the calculated wavevectors. At 18, 37 and 110 Å, the same happened. No larger mesh was tried, by our limits on a calculation's memory and time.", "The remaining notes are on the crystal's structure and ground state.", "The magnetic order is undecided, since the lowest states are too close to rank with confidence. DFT often gives a metal weak moments that the real one lacks, so this one's may not be real."]}, "run_times": {"this_property": ["r²SCAN single point, 2 runs (6 atoms): 9 s (75 k-points) and 14 s (512 k-points) on 4 vCPUs (AMD EPYC).", "r²SCAN relaxation (6 atoms, 243 k-points, 5 steps): 14 s on 4 vCPUs (AMD EPYC).", "r²SCAN DFPT electron–phonon coupling with its ground state, Boltzmann resistivity and Eliashberg equations, stopped early after an imaginary phonon (6 atoms, 72 k-points, 9-point q-mesh): 39 min on 16 vCPUs (AMD EPYC).", "r²SCAN DFPT electron–phonon coupling with its ground state, Boltzmann resistivity and Eliashberg equations, stopped early after an imaginary phonon (6 atoms, 200 k-points, 25-point q-mesh): 2.8 h on 60 vCPUs (Intel Xeon).", "Together these used 178 vCPU-hours."]}}